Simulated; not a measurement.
{"formula": "NaSr2CrF8", "space_group": "P2_1/c", "property": "band gap", "method": {"name": "HSE06, without phonons or spin–orbit coupling", "program": "dft", "known_error": "In our tests on 44 magnetic insulators of 3d metals, HSE06 missed the measured gap, mostly an edge of absorption, by 0.7 eV on average, and was usually too wide."}, "notes": ["Excitations within a partly filled d shell can absorb light far below this gap.", "Coordinates of k are in the reciprocal axes of the conventional cell.", "The remaining notes are on the crystal's structure and ground state.", "r²SCAN+U can choose the wrong magnetic order, or give one to a crystal that really has none."], "caution": "The crystal's structure or ground state is in some doubt; see the notes after the results.", "structure": {"cell": {"a": 7.721, "b": 6.271, "c": 14.796, "beta": 112.21}, "sites": [["Na", "4e", 0.1392, 0.168, 0.4403], ["Sr", "4e", 0.0983, 0.2197, 0.1977], ["Sr", "4e", 0.4158, 0.6517, 0.356], ["Cr", "4e", 0.3059, 0.7195, 0.0975], ["F", "4e", 0.0807, 0.6951, 0.9844], ["F", "4e", 0.1449, 0.0582, 0.8449], ["F", "4e", 0.1735, 0.6224, 0.1778], ["F", "4e", 0.1861, 0.5578, 0.8271], ["F", "4e", 0.2529, 0.0134, 0.1098], ["F", "4e", 0.3547, 0.0709, 0.5828], ["F", "4e", 0.4534, 0.6874, 0.5282], ["F", "4e", 0.4719, 0.2375, 0.784]], "relaxed_in": "r²SCAN+U (U = 1 eV on Cr)", "starting_structure": "a measured one from the Crystallography Open Database"}, "values": {"band_gap_eV": 5.95, "gap_type": "direct", "valence_top_at": "zone-boundary point k = (0.5, 0, 0)", "conduction_bottom_at": "zone-boundary point k = (0.5, 0, 0)", "least_direct_gap_eV": 5.95, "sizes_of_the_largest_moments_within_atomic_spheres_μB": {"Cr": 2.41}}, "ground_state": {"method": "r²SCAN+U", "program": "dft", "energy_above_hull_meV_per_atom": 0, "band_gap_eV": 4.18, "magnetic_order": "ferromagnetic", "kind_of_order_is_decided_in_this_method": false}, "notes_on_the_results": {"notes": ["Both edges belong to the majority spin.", "The valence bands are as high at Γ, to within 0.01 eV.", "The remaining notes are on the crystal's structure and ground state.", "The magnetic order is undecided, since the lowest states are too close to rank with confidence.", "The gap depends on the order: in r²SCAN+U and on the same k-points, another state, with opposed spins and no net moment, has a gap that is 0.07 eV wider."]}, "run_times": {"this_property": ["HSE06 single point with band energies (48 atoms, 8 k-points, bands at 4 k-points, spin-polarised): 60 s on 32 vCPUs (AMD EPYC)."]}}